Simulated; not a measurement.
{"formula": "RbAmW2O8", "space_group": "C2/c", "property": "altermagnetism and spin splitting", "method": {"name": "r²SCAN", "program": "dft", "known_error": "Its classing of a given order agreed with a second analysis for all 137 antiferromagnets in our tests, so it is as sure as the calculated order and structure."}, "notes": ["The values leave out spin–orbit coupling.", "The remaining notes are on the crystal's structure and ground state.", "Nearly all the compounds of Am from which the hull is built are copies of like elements' compounds, so a missing competing phase is likelier than usual.", "A partly filled 5f shell has several states in r²SCAN, and a calculation can end in one that is up to 0.1 eV per atom above the lowest, with another gap and another ranking of the magnetic orders. In our tests against measurement, r²SCAN bound trivalent americium too weakly, by about 0.8 eV for each Am atom, and tetravalent by 0.4. So it can make americium divalent where it really isn't.", "The moments on americium are the spins alone, without the orbital moment. In trivalent americium, the usual kind, the orbital moment cancels the spin, so americium may really have no moment.", "r²SCAN puts the filled 5f levels of americium too high and the empty ones too low, so the real gap may be much wider than r²SCAN's, as it was by 1.5 to 2 eV in our tests of three dioxides.", "The ground state's two gaps alone don't show whether spin–orbit coupling has inverted the bands.", "With spin–orbit coupling a gap in r²SCAN is usually too narrow, unless the bands are inverted, so it needn't be nearer the real one than the gap without.", "r²SCAN can choose the wrong magnetic order, or give one to a crystal that really has none."], "values": {"is_altermagnet": false, "largest_spin_moment_within_a_sphere_μB": 5.42}, "structure": {"cell": {"a": 10.808, "b": 10.658, "c": 7.632, "beta": 130.5}, "sites": [["Rb", "4e", 0, 0.1985, 0.25], ["Am", "4e", 0, 0.7731, 0.25], ["W", "8f", 0.1933, 0.4984, 0.7304], ["O", "8f", 0.0237, 0.3944, 0.9724], ["O", "8f", 0.131, 0.0766, 0.6931], ["O", "8f", 0.1872, 0.4314, 0.4363], ["O", "8f", 0.2287, 0.1565, 0.1377]], "relaxed_in": "r²SCAN", "starting_structure": "a guess, made by putting other elements into another crystal's structure, with its cell estimated from like compounds, by learned potentials and a fit to DFT's volumes"}, "ground_state": {"method": "r²SCAN", "program": "dft", "energy_above_hull_meV_per_atom": 0, "magnetic_order": "antiferromagnetic"}, "notes_on_the_results": {"notes": ["In the calculated order, spins are opposed in all of the Am–Am pairs at 4.15 Å. The real crystal's pattern can be another.", "It isn't an altermagnet, since an inversion takes one spin's atoms to the other's, which makes the two spins' bands the same at every k-point. None of the orders that were searched is one."]}}